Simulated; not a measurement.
{"formula": "HoTaO4", "space_group": "C2/c", "property": "point defect", "of": {"defect": "Mg on Ho's site"}, "method": {"name": "HSE06 supercell at one k-point, with the atoms held where r²SCAN left them after a search in PBEsol, and corrected for its size", "program": "VASP 6.6.1, with our DFT code for the band gap and the permittivities, and pydefect 0.10.1 for the correction"}, "notes": ["Charges from +3 to −1 were calculated, in a supercell of 60 atoms whose images lie 9.8 Å apart. There, at one mean-value k-point, away from Γ, VASP relaxed 16 defect structures with PBEsol, and then, with r²SCAN, the best at each charge that the defect held. A relaxation stops, often at its first step in the second functional, once it is predicted to gain under 4 meV more in the first or 8 meV in the second, and that gain is counted. One that runs out of steps may have up to 50 meV left. The size correction (after Kumagai and Oba) uses a static permittivity of 13 to 29 by axis.", "This Mg has no valence electron left to give once the defect's charge is −1, so at +3 the further holes are on the host's atoms. Only the nearest neighbours are listed, so longer bonds may be left out.", "The remaining notes are on the crystal's structure and ground state.", "Ho is calculated as trivalent, with its 4f electrons held in the core, so their moment and levels are left out. Its PAW file is pslibrary's, regenerated with an added f projector that was set by agreement with VASP.", "The gap in r²SCAN is usually too narrow, but the 4f levels that are left out, above all Pr's and Tb's, can really lie inside a wide gap, and make the real one narrower still.", "The ground state's values with spin–orbit coupling are our DFT code's without it, plus the changes that VASP finds in r²SCAN, since our DFT code can't add it with our PAW files that hold 4f electrons in the core."], "caution": "Some of these results are doubtful; see the notes after them.", "structure": {"cell": {"a": 6.963, "b": 10.901, "c": 5.048, "beta": 130.83}, "sites": [["Ho", "4e", 0, 0.1312, 0.25], ["Ta", "4e", 0, 0.6026, 0.25], ["O", "8f", 0.1587, 0.2894, 0.6604], ["O", "8f", 0.2442, 0.4687, 0.2133]], "relaxed_in": "r²SCAN", "starting_structure": "a calculated one from the Materials Project"}, "values": {"host_band_gap_eV": 5.72, "stable_charges": null, "transition_levels": [{"charges": "+3/+2", "above_valence_band_eV": 0.5, "below_conduction_band_eV": 5.22}, {"charges": "+2/-1", "above_valence_band_eV": null, "below_conduction_band_eV": null}]}, "ground_state": {"method": "r²SCAN", "program": "our DFT code", "energy_above_hull_meV_per_atom": 0, "magnetic_order_without_4f_moments": "none"}, "notes_on_the_results": {"notes": ["VASP then ran HSE06 on five of the defect's structures and on the perfect cell, with the atoms held. Those are the states that were stable in r²SCAN or might become so, and the hybrid hasn't tested any other charge. The valence-band top is the perfect cell's highest level, moved by r²SCAN's step from its k-point to the true top, and the gap of 5.7 eV is HSE06's by our DFT code. These values leave out spin–orbit coupling, which narrows the ground state's gap by 0.04 eV. The 4f electrons of Ho are held in the core, so any band edge, level or trapping that they would bring is left out.", "The study in r²SCAN has these doubts. The closed shell at a charge of +1 came out unstable beside a stable open one, from whose structure it wasn't started. So a lower form or spin of it may have been missed, and its energy and levels aren't settled. The hybrid ran only on its structures, so a level beside a charge of +1 isn't settled here either.", "As the Fermi level rises through the gap, the defect's charge seems to go from +3 to +2, then −1. (+3/+2) lies 0.50 eV above the valence-band top and 5.22 eV below the conduction-band bottom. (+2/−1) isn't settled, and came out 0.98 eV above the valence-band top and 4.73 eV below the conduction-band bottom. It takes more than one electron at once (negative U), and there the charge +1 lies 0.62 eV higher and 0 lies 0.38 eV higher.", "Counting from the valence-band top, the study from r²SCAN's energies, in the same gap, has (+3/+2) at 0.41 eV; (+2/−1) at 0.89 eV. Not all of that study's levels are settled.", "At a charge of −1, it has 6 O at 2.11 to 2.39 Å, where Ho had 8 O at 2.28 to 2.43 Å (of which 2 O are now 2.75 Å away). At a charge of +2, with one unpaired electron and 90% of the atoms' spin on two O, it has 6 O at 2.04 to 2.37 Å, where Ho had 8 O at 2.28 to 2.43 Å (of which 2 O are now 2.64 to 2.93 Å away), and lies 0.6 Å off the site, and one O atom has moved 1.1 Å towards the defect's site, and two O have formed a bond of 1.36 Å. At a charge of +3, it has 6 O at 2.01 to 2.26 Å, where Ho had 8 O at 2.28 to 2.43 Å (of which 2 O are now 2.68 to 2.76 Å away), and lies 0.6 Å off the site, and one O atom has moved 1.5 Å off its site, and two O have formed a bond of 1.44 Å.", "At a charge of +2, HSE06 leaves a force of 2.0 eV/Å, net of any in the perfect cell, on an atom, so that state might gain up to some tenths of an eV by relaxing.", "In the study in r²SCAN, the last hole at a charge of +3 is bound hardly more deeply, if at all, than one that traps itself in the perfect crystal, which gains 0.45 eV with its self-interaction avoided. So it may belong or pass to the host, and that charge may not be stable. In such a compound of Ta, HSE06's gap may be too wide as well as too narrow, and the levels' depths err with it.", "Another form of this crystal is 3 meV per atom lower, so this one may be unstable to a distortion that this supercell can't hold."], "on_the_method": {"known_error": "Only two deep acceptors' levels were checked, which were 0.06 and 0.13 eV deeper than measured."}}, "run_times": {"this_property": ["Our DFT code, r²SCAN single point (12 atoms, 75 k-points): 6 s on 4 vCPUs (AMD EPYC 9R45).", "Our DFT code, HSE06 single point with band energies (12 atoms, 45 k-points, bands at 4 k-points): 52 s on 16 vCPUs (Intel Xeon).", "Our DFT code, r²SCAN single point with band energies (12 atoms, 147 k-points, bands at 4 k-points): 11 s on 4 vCPUs (Intel Xeon 6975P-C).", "Our DFT code, r²SCAN DFPT Γ-point phonons, permittivity and Born charges with their ground state (12 atoms, 75 k-points, 144-point k-mesh for the field's response in a reduced basis, 672-point k-mesh for the sum of the electric susceptibility): 11 min on 4 vCPUs (Intel Xeon 6975P-C).", "pydefect, finite-size charge corrections, 30 runs: 2 to 3 s each on 4 vCPUs (AMD EPYC), summing to 83 s.", "Its runs, timed or not, include those on the perfect crystal, and the semilocal search for the defect's structures."]}}